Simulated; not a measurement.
{"title": "CH₃* + H* → CH₄(g), at two bonded surface atoms (Ga–CH₃ and N–H) on GaN(10-10), with one Mg atom in the nearest like top site that isn't bonded to the site", "sort": "recombinative desorption", "process": "epitaxy on GaN from the vapour, or its doping, pretreatment or contamination", "equation": "CH₃* + H* → CH₄(g)", "surface": "GaN(10-10), with one Mg atom in the nearest like top site that isn't bonded to the site: the unreconstructed m-plane. It is clean but for the reacting site. The site is two bonded surface atoms (Ga and N), of which the first bears CH₃ and the second H. In the equation, * marks a group on the surface.", "series": [{"series": "recombinative desorption, as a guest atom changes (reaction: CH₃* + H* → CH₄(g); crystal: GaN; face: (10-10); cover of the other sites: none; at two bonded surface atoms (Ga–CH₃ and N–H))", "what_changes": "a guest atom", "here": "with one Mg atom in the nearest like top site that isn't bonded to the site"}, {"series": "recombinative desorption, as the reaction changes (crystal: GaN; face: (10-10); cover of the other sites: none; site: two bonded surface atoms; a guest atom: with one Mg atom in the nearest like top site that isn't bonded to the site)", "what_changes": "the reaction", "here": "CH₃* + H* → CH₄(g), at two bonded surface atoms (Ga–CH₃ and N–H)"}], "method": {"slab": "The slab has 6 atomic layers, and was built at the bulk's r²SCAN+rVV10 lattice constants. Its lowest two layers are held, as is the underside's ending of H. The top's reconstruction and cover were chosen, and weren't tested against others. For this record DFT relaxed all but the 48 held atoms of the slab's 117 (Ga₄₇MgCH₂₀N₄₈), in a periodic cell of 12.71 by 10.35 Å at 90° (1.32 nm²) that is 25 Å high.", "dft": "Plane-wave PAW DFT in our DFT code, with a cutoff of 510 eV (around which the plane waves fade out), a 2×2 mesh of k-points shifted from Γ by 0.5 and 0.5 of a step, Gaussian smearing of 0.02 eV and a dipole correction. Each gas is one molecule in a box, at the same cutoff. Structures were converged on r²SCAN+rVV10's own forces, to 0.03 eV/Å unless a doubt says otherwise, by our optimiser, in which a learned potential only chooses the next point. Each energy is then a single point with a search for lower electronic states, magnetic ones included. The values in HSE06-D3(BJ), rev-vdW-DF2 and RPBE are such single points on r²SCAN+rVV10's structures, and not those methods' own minima or saddles. RPBE has no dispersion term, so can put a state that dispersion binds, as it does a large adsorbed molecule, far too high.", "search": "Paths were searched with the potential PET-MAD (PET-MAD-S 1.6, learned from r²SCAN without spin), with D3(BJ) added. From 1 choice of reacting atoms it relaxed 95 poses with the bonds half made, tried to climb from 1 of them to saddles, and drove the bonds from 10 other starts, and found 11 paths, repeats included. One of the lowest paths was then tried in DFT. Each saddle has a negative curvature in DFT, and was followed down on both sides. A lower path, or another reaction altogether, may exist.", "zero_point_terms": "They are harmonic, from the vibrations of 11 atoms at and around the reacting bonds, with all the others held. Each is for r²SCAN+rVV10's own states, and needn't suit a method whose value is between others."}, "known_errors": ["This sort of step missed our check against measurements. Against 6 measured barriers to the desorption of H₂ from Si, Ge and diamond, and of HCl and HBr from Ge, with zero-point terms added and the lowest of our mechanisms for each, r²SCAN+rVV10 was off by 0.33 eV on average (15% of their mean size), and too high in 4. On the same structures the error was 0.34 eV (15%) in HSE06-D3(BJ), 0.43 eV (19%) in rev-vdW-DF2, 0.49 eV (21%) in RPBE. Of 8 differences over 0.3 eV between those cases, r²SCAN+rVV10 had the right sign in 8, and was off by 0.63 eV (39%) on average. Most of the references rest on desorption peaks with an assumed prefactor, and are uncertain by about 15%. The largest misses, on diamond, are each for one mechanism. ", "In 94 random steps of this kind, a second search with two to four times the tries found a path more than 0.1 eV lower, or one with no barrier, in 6, where barriers averaged 1.0 eV. Six slower ones hadn't ended, and neither search can find a mechanism that wasn't among its routes.", "On our structures, mostly of non-metals, VASP's single points repeated 133 of r²SCAN+rVV10's barriers to 0.008 eV on average (1% of their mean size), and 159 reaction energies to 0.012 eV (1%). A finer k-mesh moved such values by under 0.01 eV on average (under 1%), and by 0.17 eV at most.", "Energies are electronic ones, extrapolated to no smearing, with no zero-point, thermal or entropy terms and no spin–orbit coupling. They hold for this slab and coverage, and the slab's size wasn't varied for this case."], "reacting_bonds": {"site_and_mechanism": "the two groups join and leave", "bonds_to_form": ["C114–H113"], "bonds_to_break": ["Ga2–C114", "N6–H113"]}, "outcome": "One saddle was found on the path.", "values": [{"quantity": "barrier", "definition": "The energy of the saddle less that of the surface before the step.", "eV": {"r²SCAN+rVV10": 2.27, "HSE06-D3(BJ)": 2.32, "rev-vdW-DF2": 2.23, "RPBE": 2.25}, "agreement": "The slab's 3 methods with dispersion span 0.09 eV, or 4% of r²SCAN+rVV10's value.", "zero_point_term_to_add_eV": {"r²SCAN+rVV10": -0.15}}, {"quantity": "reverse barrier", "definition": "The energy of the saddle less that of the path's end.", "eV": {"r²SCAN+rVV10": 1.04, "HSE06-D3(BJ)": 1.04, "rev-vdW-DF2": 1.07, "RPBE": 1.2}, "agreement": "The slab's 3 methods with dispersion span 0.03 eV, or 3% of r²SCAN+rVV10's value.", "zero_point_term_to_add_eV": {"r²SCAN+rVV10": -0.11}}, {"quantity": "reaction energy", "definition": "The energy of the products apart less that of the surface before the step. It's negative where the step releases energy. The surface after is the lowest of 2 relaxed forms.", "eV": {"r²SCAN+rVV10": 1.48, "HSE06-D3(BJ)": 1.56, "rev-vdW-DF2": 1.33, "RPBE": 0.95}, "agreement": "The slab's 3 methods with dispersion agree on the sign, and span 0.23 eV, or 16% of r²SCAN+rVV10's value. RPBE, without dispersion, has the same sign as r²SCAN+rVV10.", "zero_point_term_to_add_eV": {"r²SCAN+rVV10": -0.07}}, {"quantity": "reaction energy before anything leaves", "definition": "The energy of the path's end less that of the surface before the step.", "eV": {"r²SCAN+rVV10": 1.23, "HSE06-D3(BJ)": 1.27, "rev-vdW-DF2": 1.15, "RPBE": 1.05}, "agreement": "The slab's 3 methods with dispersion agree on the sign, and span 0.12 eV, or 10% of r²SCAN+rVV10's value. RPBE, without dispersion, has the same sign as r²SCAN+rVV10.", "zero_point_term_to_add_eV": {"r²SCAN+rVV10": -0.03}}, {"quantity": "desorption energy of what leaves", "definition": "The energy of the products apart less that of the path's end. It includes the surface's relaxation afterwards, and no barrier to it was searched for.", "eV": {"r²SCAN+rVV10": 0.25, "HSE06-D3(BJ)": 0.29, "rev-vdW-DF2": 0.18, "RPBE": -0.1}, "agreement": "The slab's 3 methods with dispersion agree on the sign, and span 0.11 eV, or 44% of r²SCAN+rVV10's value. RPBE, without dispersion, has the opposite sign to r²SCAN+rVV10.", "zero_point_term_to_add_eV": {"r²SCAN+rVV10": -0.04}}], "rate_constants": {"about": "log₁₀ of rates in s⁻¹ over one saddle at one site, by harmonic transition-state theory. Each takes its method's energies, and r²SCAN+rVV10's quantum vibrations of the atoms that the zero-point terms cover, with those under 50 cm⁻¹ raised to that. The spread is that of the methods with dispersion. It isn't the whole error, since tunnelling, other paths, anharmonic motion and the other atoms' entropy are left out. None is given where a barrier is too low for the theory, or from a molecule that the method binds by under 3kT. They haven't been checked against measurements, and aren't rates of growth or etching.", "tables": [{"of": "From the surface before the step over the saddle.", "rates": [{"celsius": 700, "log10_per_second": {"r²SCAN+rVV10": 2.0, "HSE06-D3(BJ)": 1.8, "rev-vdW-DF2": 2.2, "RPBE": 2.1}, "spread_in_decades": 0.4}, {"celsius": 900, "log10_per_second": {"r²SCAN+rVV10": 3.9, "HSE06-D3(BJ)": 3.7, "rev-vdW-DF2": 4.1, "RPBE": 4.0}, "spread_in_decades": 0.4}, {"celsius": 1100, "log10_per_second": {"r²SCAN+rVV10": 5.3, "HSE06-D3(BJ)": 5.1, "rev-vdW-DF2": 5.5, "RPBE": 5.4}, "spread_in_decades": 0.4}]}]}, "states": {"about": "All of these are r²SCAN+rVV10's, unless a key names another method. An atom's number is its place in the cell, and a bonded neighbour is any atom within about 1.3 times the sum of the covalent radii, which at a saddle can be a mere contact. Energies count from the surface before the step, with any arriving gas far away. An imaginary wavenumber is from DFT's curvature along a direction that the optimiser's model gave, so its size is a lower limit. Stiff vibrations are the harmonic ones above 1300 cm⁻¹, of the atoms around the reacting bonds alone. Atoms' moments are Hirshfeld's. A slab's gap and edges are those of the whole thin slab at its k-points, surface states and underside included, so they aren't the material's own. Those points omit Γ, so they can overstate even the slab's gap, and serve only to compare states. Where a molecule has no bound empty level, its LUMO is a state of its box. The dipole is the whole cell's, and is positive where its positive end is on top.", "in_order": [{"state": "the surface before the step", "is": "a minimum", "energy_eV": 0.0, "lengths_Å": {"C114–H113": 2.95, "Ga2–C114": 1.97, "N6–H113": 1.02}, "stiff_vibrations_per_cm": [1452, 1461, 3003, 3070, 3119, 3454], "bonded_neighbours_Å": {"Ga2": "N22 1.92, N23 1.97, N6 2.00, C114 1.97", "N6": "H113 1.02, Ga26 1.92, Ga27 1.93, Ga2 2.00", "H113": "N6 1.02", "C114": "H115 1.09, H116 1.09, H117 1.10, Ga2 1.97"}, "bader_charges_e": {"Ga2": 1.57, "N6": -1.48, "H113": 0.35, "C114": -0.42}, "moments_muB": {"cell": 1.0, "N5": 0.77}, "gap_eV": {"r²SCAN+rVV10": 0.95, "HSE06-D3(BJ)": 1.88}, "band_edges_from_the_vacuum_eV": {"r²SCAN+rVV10": {"highest_filled": -5.5, "lowest_empty": -4.56}, "HSE06-D3(BJ)": {"highest_filled": -5.92, "lowest_empty": -4.04}}, "dipole_e_Å": 0.45}, {"state": "the path's start", "is": "a minimum", "energy_eV": 0.0, "lengths_Å": {"C114–H113": 2.95, "Ga2–C114": 1.97, "N6–H113": 1.02}}, {"state": "the saddle", "is": "a saddle", "energy_eV": 2.27, "lengths_Å": {"C114–H113": 1.38, "Ga2–C114": 2.22, "N6–H113": 1.43}, "angles_deg": {"Ga2–C114–H113": 55, "N6–H113–C114": 159}, "imaginary_wavenumber_per_cm": 1523, "stiff_vibrations_per_cm": [1453, 1493, 1690, 2950, 3059, 3121], "bonded_neighbours_Å": {"Ga2": "H113 1.81, N22 1.86, N23 1.90, N6 1.92, C114 2.22", "N6": "Ga26 1.88, Ga27 1.89, Ga2 1.92", "H113": "C114 1.38, Ga2 1.81", "C114": "H116 1.09, H117 1.09, H115 1.10, H113 1.38, Ga2 2.22"}, "bader_charges_e": {"Ga2": 1.65, "N6": -1.62, "H113": 0.35, "C114": -0.46}, "moments_muB": {"cell": 1.0, "N5": 0.77}, "gap_eV": {"r²SCAN+rVV10": 1.06, "HSE06-D3(BJ)": 2.0}, "dipole_e_Å": 0.5}, {"state": "the path's end", "is": "a minimum", "energy_eV": 1.23, "lengths_Å": {"C114–H113": 1.09, "Ga2–C114": 2.99, "N6–H113": 2.8}, "stiff_vibrations_per_cm": [1333, 1354, 1563, 1572, 2972, 3072, 3102, 3140], "bonded_neighbours_Å": {"Ga2": "N6 1.83, N22 1.86, N23 1.90", "N6": "Ga2 1.83, Ga26 1.88, Ga27 1.88", "H113": "C114 1.09", "C114": "H116 1.09, H117 1.09, H113 1.09, H115 1.10"}, "bader_charges_e": {"Ga2": 1.58, "N6": -1.61, "H113": -0.01, "C114": -0.06}, "moments_muB": {"cell": 1.0, "N5": 0.77}, "gap_eV": {"r²SCAN+rVV10": 1.1, "HSE06-D3(BJ)": 2.05}, "dipole_e_Å": 0.5}, {"state": "the surface after the step", "is": "a minimum", "bonded_neighbours_Å": {"Ga2": "N6 1.82, N22 1.86, N23 1.90", "N6": "Ga2 1.82, Ga26 1.88, Ga27 1.89"}, "bader_charges_e": {"Ga2": 1.54, "N6": -1.6}, "moments_muB": {"cell": 1.0, "N5": 0.77}, "gap_eV": {"r²SCAN+rVV10": 1.09, "HSE06-D3(BJ)": 2.03}, "band_edges_from_the_vacuum_eV": {"r²SCAN+rVV10": {"highest_filled": -5.61, "lowest_empty": -4.51}, "HSE06-D3(BJ)": {"highest_filled": -5.99, "lowest_empty": -3.96}}, "dipole_e_Å": 0.39}, {"state": "the leaving gas", "is": "a molecule of CH₄", "lengths_Å": {"C114–H113": 1.09}, "bonded_neighbours_Å": {"H113": "C114 1.09", "C114": "H117 1.09, H116 1.09, H115 1.09, H113 1.09"}, "bader_charges_e": {"H113": -0.01, "C114": 0.02}, "homo_lumo_gap_eV": {"r²SCAN+rVV10": 9.74, "HSE06-D3(BJ)": 10.18}}]}, "structures": {"about": "Positions in Å of the reacting groups and the atoms that hold them, with the vacuum along +z. The slab is periodic in its plane, so two bonded atoms may be printed a cell apart. The minima and saddles are r²SCAN+rVV10's.", "the path's start": "Ga2 4.77 2.52 14.02; N6 4.77 4.52 13.86; N22 3.27 1.93 12.98; N23 6.35 1.93 13.00; Ga26 3.17 5.14 13.00; Ga27 6.40 5.13 13.02; H113 4.79 4.84 14.83; C114 4.75 2.10 15.94; H115 4.77 1.02 16.08; H116 5.62 2.53 16.44; H117 3.87 2.51 16.44", "the saddle": "Ga2 4.78 2.62 13.73; N6 4.77 4.54 13.90; N22 3.24 1.90 12.97; N23 6.38 1.91 12.98; Ga26 3.21 5.15 13.05; Ga27 6.36 5.14 13.08; H113 4.79 3.78 15.11; C114 4.82 2.68 15.95; H115 4.84 1.59 15.80; H116 5.72 2.93 16.50; H117 3.94 2.88 16.56", "the path's end": "Ga2 4.78 2.73 13.64; N6 4.77 4.54 13.90; N22 3.25 1.90 12.98; N23 6.37 1.91 13.00; Ga26 3.21 5.14 13.05; Ga27 6.36 5.14 13.09; H113 4.91 2.83 16.11; C114 4.89 1.79 16.48; H115 4.82 1.05 15.68; H116 5.81 1.61 17.03; H117 4.04 1.68 17.14"}, "run_times": ["relaxations with the learned potential PET-MAD and D3(BJ) (117 atoms): 26 s on 8 vCPUs (AMD EPYC).", "search for the step's paths with the learned potential PET-MAD and D3(BJ) (117 atoms): 842 s on 16 vCPUs (AMD EPYC).", "r²SCAN+rVV10 relaxation in our DFT code, with the learned potential PET-MAD choosing the steps, 3 runs (112 to 117 atoms): 220 to 1,596 s each on 16 vCPUs (AMD EPYC, Intel Xeon).", "r²SCAN+rVV10 single point in our DFT code, with a search for lower electronic states, 6 runs (112 to 117 atoms): 184 to 502 s each on 16 vCPUs (AMD EPYC, Intel Xeon, Intel Xeon 6975P-C).", "r²SCAN+rVV10 search for saddles and their ends in our DFT code, with the learned potential PET-MAD choosing the steps (117 atoms): 5,116 s on 16 vCPUs (Intel Xeon).", "r²SCAN+rVV10 relaxation of a molecule in our DFT code, with the learned potential PET-MAD choosing the steps (5 atoms): 39 s on 8 vCPUs (Intel Xeon).", "r²SCAN+rVV10 single point of a molecule in our DFT code, with a search for lower electronic states (5 atoms): 26 s on 8 vCPUs (AMD EPYC 9755).", "rev-vdW-DF2 single point of a molecule in our DFT code, with a search for lower electronic states (5 atoms): 21 s on 8 vCPUs (AMD EPYC 9755).", "RPBE single point of a molecule in our DFT code, with a search for lower electronic states (5 atoms): 12 s on 8 vCPUs (Intel Xeon).", "HSE06-D3(BJ) single point of a molecule in our DFT code, with a search for lower electronic states (5 atoms): 22 s on 8 vCPUs (AMD EPYC 9755).", "rev-vdW-DF2 single point in our DFT code, with a search for lower electronic states (117 atoms): 202 s on 16 vCPUs (Intel Xeon).", "RPBE single point in our DFT code, with a search for lower electronic states (117 atoms): 103 s on 16 vCPUs (AMD EPYC).", "HSE06-D3(BJ) single point in our DFT code, with a search for lower electronic states (117 atoms): 478 s on 32 vCPUs (AMD EPYC).", "rev-vdW-DF2 single points on 3 structures in our DFT code, with a search for lower electronic states (117 atoms): 1,067 s on 16 vCPUs (Intel Xeon).", "RPBE single points on 3 structures in our DFT code, with a search for lower electronic states (117 atoms): 555 s on 16 vCPUs (Intel Xeon).", "HSE06-D3(BJ) single points on 3 structures in our DFT code, with a search for lower electronic states (117 atoms): 71 s on one H100.", "r²SCAN+rVV10 force constants by finite differences in our DFT code, 4 runs (112 to 117 atoms): 1,714 to 2,932 s each on 16 vCPUs (AMD EPYC, Intel Xeon).", "r²SCAN+rVV10 force constants by finite differences in our DFT code (5 atoms): 125 s on 8 vCPUs (Intel Xeon)."]}